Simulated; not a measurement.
{"formula": "C8H7N3OS", "space_group": "P2_1/c", "property": "Bader charges", "method": {"name": "r²SCAN+rVV10, with Bader's analysis of the density", "program": "our DFT code", "known_error": "In our tests on over 100 crystals, our DFT code's and VASP's mean charges of an element differed by 0.01 e in the median, and by about 0.3 e at most, in perchlorates, where our DFT code's match a calculation with all the electrons."}, "notes": ["Sites are numbered by element in the order of the structure's list, and are given only where an element's atoms differ by 0.05 e or more.", "A Bader charge is not an oxidation state: in a salt it's usually smaller, and in an alloy it also counts how the atoms share the space.", "Our own script averages the atoms' charges, and gives any maximum of the density on a bond between two like atoms of a non-metal or metalloid to those atoms.", "The remaining notes are on the crystal's structure and ground state.", "In a crystal of molecules, the gap in r²SCAN+rVV10 was typically 35 to 45% narrower than by G₀W₀ in our tests."], "structure": {"cell": {"a": 9.77, "b": 4.118, "c": 19.917, "beta": 100.25}, "sites": [["C", "4e", 0.0009, 0.1014, 0.1753], ["C", "4e", 0.0558, 0.1155, 0.8736], ["C", "4e", 0.1349, 0.6192, 0.575], ["C", "4e", 0.1367, 0.2234, 0.1763], ["C", "4e", 0.2056, 0.7253, 0.5231], ["C", "4e", 0.3366, 0.6148, 0.5226], ["C", "4e", 0.3422, 0.1869, 0.1201], ["C", "4e", 0.3994, 0.5636, 0.8437], ["H", "4e", 0.0542, 0.68, 0.285], ["H", "4e", 0.1596, 0.2113, 0.8736], ["H", "4e", 0.1501, 0.6081, 0.9857], ["H", "4e", 0.3336, 0.0807, 0.3047], ["H", "4e", 0.3578, 0.6914, 0.3445], ["H", "4e", 0.3948, 0.6849, 0.4833], ["H", "4e", 0.407, 0.0514, 0.3935], ["O", "4e", 0.198, 0.0787, 0.7172], ["N", "4e", 0.008, 0.725, 0.5765], ["N", "4e", 0.2053, 0.0983, 0.1235], ["N", "4e", 0.4047, 0.0869, 0.0711], ["S", "4e", 0.4343, 0.0633, 0.6835]], "relaxed_in": "r²SCAN+rVV10", "starting_structure": "a measured one from the Crystallography Open Database"}, "values": {"mean_charges_e": {"C": 0.52, "H": 0.09, "O": -1.22, "N": -1.28, "S": 0.3}, "charges_of_unlike_sites_e": {"C1": -0.01, "C2": 0.54, "C3": 1.01, "C4": 1.31, "C5": 0.0, "C6": 0.49, "C7": 0.95, "C8": -0.16, "H1": 0.12, "H2": 0.06, "H3": 0.14, "H4": 0.08, "H5": 0.07, "H6": 0.1, "H7": 0.05, "N1": -1.3, "N2": -1.25, "N3": -1.3}, "mean_basin_volumes_Å3": {"C": 9.0, "H": 6.6, "O": 16.5, "N": 13.6, "S": 21.3}}, "ground_state": {"method": "r²SCAN+rVV10", "program": "our DFT code", "energy_above_hull_meV_per_atom": 241, "magnetic_order": "none"}, "run_times": {"this_property": ["Our DFT code, r²SCAN+rVV10 single point with Bader charges (80 atoms, 60 k-points): 78 s on 16 vCPUs (Intel Xeon)."]}}